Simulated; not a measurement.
{"formula": "Pt2VS6", "space_group": "P-1", "property": "band gap and magnetic moments under pressure", "method": {"name": "r²SCAN+rVV10, from cells of slightly less and more volume with the shape and atoms relaxed, at 0 K", "program": "dft", "known_error": "In our tests of r²SCAN on nine mostly stiff crystals without moments, the gap's dE/d ln V was on average 1.0 eV from the measured one and its dE/dP 7 meV per GPa, though a soft crystal's error per GPa can be many times that, and those tests say nothing of a magnet's slopes."}, "notes": ["Its molecules, chains or layers are only weakly bound to one another, so the modulus, and any slope per GPa, is rough.", "The slopes leave out spin–orbit coupling, which can change them.", "The remaining notes are on the crystal's structure and ground state.", "r²SCAN+rVV10 can choose the wrong magnetic order, or give one to a crystal that really has none."], "caution": "Some of these results are doubtful; see the notes after them.", "values": {"gap_slope_with_pressure_meV_per_GPa": -23.4, "gap_slope_with_log_volume_eV": 0.78, "least_direct_gap_slope_with_log_volume_eV": 1.17, "log_moment_slope_with_log_volume": 0.11, "hydrostatic_bulk_modulus_GPa": 33.3}, "structure": {"cell": {"a": 6.012, "b": 6.947, "c": 9.004, "alpha": 99.2, "beta": 95.52, "gamma": 107.79}, "sites": [["Pt", "2i", 0.0014, 0.4131, 0.1765], ["Pt", "2i", 0.0034, 0.0903, 0.8325], ["V", "2i", 0.0227, 0.2635, 0.4747], ["S", "2i", 0.2181, 0.698, 0.0751], ["S", "2i", 0.2261, 0.0307, 0.4123], ["S", "2i", 0.2271, 0.2035, 0.0816], ["S", "2i", 0.2275, 0.3757, 0.7375], ["S", "2i", 0.2429, 0.889, 0.7509], ["S", "2i", 0.2497, 0.5586, 0.4216]], "relaxed_in": "r²SCAN+rVV10", "starting_structure": "a calculated one from the Alexandria database"}, "ground_state": {"method": "r²SCAN+rVV10", "program": "dft", "energy_above_hull_meV_per_atom": 61, "band_gap_eV": 0.06, "band_gap_with_spin_orbit_eV": 0.06, "magnetic_order": "ferromagnetic", "kind_of_order_is_decided_in_this_method": false}, "notes_on_the_results": {"notes": ["With 1% less and more volume (steps of 0.01 in ln V), and the shape and atoms relaxed, in the same magnetic order, the pressure changes by +0.35 and −0.31 GPa, which is a bulk modulus of 33.3 GPa. Each 1% of volume changes a by 0.71%, b by 0.10% and c by 0.11%, and the angles too.", "The r²SCAN+rVV10 gap changes by −8 meV when squeezed and by +8 meV when stretched, so dE/d ln V is 0.78 eV and dE/dP is −23.4 meV per GPa.", "The least direct gap changes by −12 meV when squeezed and by +11 meV when stretched, so its dE/d ln V is 1.17 eV and its dE/dP is −35.0 meV per GPa.", "The integral of the spin density's size, which is 0.19 μB per atom, changes by −0.10% when squeezed and by +0.12% when stretched, so d ln m/d ln V is 0.11. The net moment doesn't change.", "A slope of under 1 eV in the volume is within the method's error, so even its sign is unsure.", "The remaining notes are on the crystal's structure and ground state.", "The crystal's relaxation began in space group C2/m with 9 atoms in the primitive cell, and didn't keep that symmetry.", "The magnetic order is undecided, since the lowest states are too close to rank with confidence.", "Calculated moments can open a gap as narrow as this crystal's in one that is really a metal, as r²SCAN's do in TaSe₂, though a real gap may also be wider."]}, "run_times": {"this_property": ["r²SCAN+rVV10 relaxation in a fixed cell, 9 runs (36 atoms, 144 k-points, spin-polarised): from 3.0 min (1 step) to 14 min (8 steps) on 16 vCPUs (AMD EPYC), summing to 86 min.", "r²SCAN+rVV10 single point, 3 runs (18 atoms, spin-polarised): from 47 s to 56 s (both of those: 280 k-points) on 16 vCPUs (AMD EPYC), summing to 2.5 min.", "r²SCAN+rVV10 single point with band energies, 3 runs (18 atoms, spin-polarised): from 87 s (280 k-points, bands at 366 k-points) to 94 s (315 k-points, bands at 408 k-points) on 16 vCPUs (AMD EPYC), summing to 4.5 min.", "Together these used 25 vCPU-hours."]}}